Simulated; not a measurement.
{"property": "how strain changes a hop's barrier", "host": "zinc-blende ZnSe", "formula": "ZnSe", "defect": "S on a site of Se paired with a vacancy of Se", "symbol": "S_Se–v_Se", "method": "Plane-wave PAW DFT, in a supercell of 256 sites with one k-point away from Γ, Gaussian smearing of 0.01 eV and no symmetry, at 0 K and without vibrations, dispersion or spin–orbit coupling. The starts are the lowest form and the highest saddle of the lowest path for long-range travel that a search with elastic bands had found in r²SCAN, without strain and with an older build. That path keeps the vacancy within 5.6 Å of the guest. r²SCAN relaxed the atoms to 0.005 eV/Å without strain, and to 0.01 at each strain of the series. The saddle, to twice those forces, came from a minimum-mode search that tested its curvature and order once but not its ends, and was mostly followed by relaxations across that mode and our own Newton steps along it. HSE06 and PBEsol each moved the atoms again, without strain. Each method has its own lattice and elastic constants, and its cutoff's middle is 450 eV in r²SCAN, 390 eV in HSE06 and 390 eV in PBEsol. Each relaxed cell was searched for lower electronic states. A strained one starts from the unstrained structure and magnetic order, so another form may come lower under strain. Dipoles come from the stress less the perfect supercell's, averaged over the defect's own symmetry. Charged formation energies have Kumagai and Oba's correction, with r²SCAN's static permittivity and its slope in the strain. Their dipoles take the band edge's own slope, in place of the program's estimated offset. A barrier is a plain difference of energies.", "known_error": "This kind missed its check against measurements. The main methods missed five measured migration volumes, all small, by 93% of their mean size on average. Only one was in a host with a gap, germanium, where r²SCAN has the right sign but over twice the size. No saddle's anisotropy was checked. A migration volume can depend on the supercell's size, mostly in oxides and Ge. In r²SCAN a larger supercell changed 13 of 77 migration volumes by over 10% and 0.5 Å³, with a median of 19% among those. Ten of them were among the 32 in oxides, and two among the five in Ge.", "definitions": "Strain and stress are positive in tension. The conventional cell's a lies along x and its b in the plane of x and y, and tensors are listed as xx, yy, zz, yz, xz and xy. The elastic dipole is minus the formation energy's slope in the strain, with the atoms' chemical potentials fixed. The relaxation volume is that energy's slope in the pressure, where 1 Å³ is 6.24 meV/GPa. It's the crystal's change of volume at a fixed number of sites. An atom's listed neighbours are only its nearest, and may leave out bonds that are over about a tenth longer. So these volumes and the series leave out the new site that a vacancy's atom may take elsewhere, which its formation volume and enthalpy would include. A charged defect's values depend on where its electrons go, and have the Fermi level tied to the valence band's top unless they name the conduction band. Where a strain splits either edge, dipoles and slopes take its mean. The barrier is the saddle's energy over the lowest form's, which needn't lie beside it, and leaves out the defect's formation. The migration dipole is the saddle's less the mean over the lowest form's orientations, and a positive migration volume means that pressure raises the barrier. Under biaxial strain the crystal is a film on the named plane with a free face, and under uniaxial stress a bar along the named direction with free sides, both by linear elasticity. Slopes are for the printed orientation under each equivalent plane or direction. The series takes at each sign the one that lowers the energy most, as if the defect could turn, and does so for the form and the saddle separately, so it gives the easiest copy of this hop, which needn't be enough for long-range travel. The barrier's slopes hold only while a strain splits the lowest form's orientations by less than kT.", "notes": ["This charge needn't be the stable one at a given Fermi level.", "At a biaxial strain of +1% in r²SCAN, the saddle may have changed its form, as an atom moved 0.44 Å and its energy is 30 meV higher than the stresses account for.", "At a biaxial strain of +2% in r²SCAN, the saddle may have changed its form, as an atom moved 0.38 Å."], "host_crystal": {"space_group": "F-43m", "a_b_c_Å": {"r²SCAN": [5.667, 5.667, 5.667], "HSE06": [5.701, 5.701, 5.701], "PBEsol": [5.634, 5.634, 5.634]}, "volume_per_atom_Å3": {"r²SCAN": 22.74, "HSE06": 23.16, "PBEsol": 22.35}, "bulk_modulus_GPa": {"r²SCAN": 65, "HSE06": 62, "PBEsol": 65}, "elastic_constants_in_r²SCAN_GPa": {"C11": 90, "C12": 53, "C44": 41}, "band_gap_eV": {"r²SCAN": 1.88, "HSE06": 2.34, "PBEsol": 1.24}, "gap_under_pressure_meV_per_GPa": {"r²SCAN": 65.6, "HSE06": 72.1, "PBEsol": 60.9}}, "lowest_form": {"charge": 2, "net_spin_μB": 0, "structure_in_r²SCAN": {"point_group_within_0.04_Å": "m", "in_words": "One S has 4 Zn at 2.27 to 2.40 Å, and lies on a site of Se, which in the perfect crystal has 4 neighbours at a mean 2.45 Å. A site of Se, which in the perfect crystal has 4 neighbours at a mean 2.45 Å, is empty, with 4 Zn at 3.07 to 3.11 Å from its middle. The host's other largest moves are Zn by 0.66 Å, Zn by 0.62 Å, Zn by 0.62 Å and Zn by 0.62 Å.", "nearest_atoms_Å": ["S 1.44 -1.44 -0.01", "Zn 0.40 -0.40 1.72", "Zn 0.03 -2.82 -1.34", "Zn 2.82 -0.03 -1.34", "Zn 2.83 -2.83 1.38", "Zn -3.21 -0.34 -1.76", "Zn 0.34 3.21 -1.76", "Zn -3.22 3.22 1.78"]}, "Bader_charges_and_volumes_in_r²SCAN": "S -0.95 e and 28.3 Å³; the perfect host's Se -0.84 e and 30.9 Å³; the perfect host's Zn +0.84 e and 14.6 Å³", "elastic_dipole_eV": {"r²SCAN": [7.2, 7.2, 6.7, 0.0, 0.0, -0.5], "HSE06": [7.0, 7.0, 6.5, 0.0, 0.0, -0.4], "PBEsol": [7.4, 7.4, 6.9, 0.0, 0.0, -0.4]}, "relaxation_volume_Å3": {"r²SCAN": 17.3, "HSE06": 17.7, "PBEsol": 17.7}, "relaxation_volume_with_the_Fermi_level_at_the_conduction_band_Å3": {"r²SCAN": 38.3, "HSE06": 40.8, "PBEsol": 37.2}}, "saddle": {"charge": 2, "net_spin_μB": 0, "structure_in_r²SCAN": {"point_group_within_0.04_Å": "1", "in_words": "One S lies between the sites, with 1 Zn at 2.20 Å, 1 Zn at 2.40 Å and 1 Zn at 2.59 Å. A site of Se, which in the perfect crystal has 4 neighbours at a mean 2.45 Å, is empty, with 2 Zn at 2.46 to 2.54 Å, 1 Zn at 2.81 Å and 1 Zn at 3.06 Å from its middle. A site of Se, which in the perfect crystal has 4 neighbours at a mean 2.45 Å, is empty, with 1 Zn at 2.49 Å, 1 Zn at 2.71 Å and 2 Zn at 3.02 to 3.07 Å from its middle. The host's other largest moves are Zn by 0.62 Å, Zn by 0.61 Å, Zn by 0.57 Å and Zn by 0.45 Å.", "nearest_atoms_Å": ["S -0.06 -0.26 -0.33", "Zn 0.02 -0.04 1.86", "Zn -0.17 -2.48 -1.25", "Zn -2.47 -0.17 -1.27", "Zn 2.94 0.40 -1.51", "Zn 0.35 3.27 -1.61", "Zn 3.19 -3.05 1.95", "Zn -3.15 3.32 1.96"]}, "Bader_charges_and_volumes_in_r²SCAN": "S -0.99 e and 33.6 Å³", "elastic_dipole_eV": {"r²SCAN": [5.0, 7.6, 12.9, -1.2, -0.6, 1.1], "HSE06": [4.9, 7.8, 12.6, -1.2, -0.5, 1.0], "PBEsol": [5.0, 7.6, 12.4, -1.0, -0.5, 0.9]}, "relaxation_volume_Å3": {"r²SCAN": 20.9, "HSE06": 21.8, "PBEsol": 20.4}, "relaxation_volume_with_the_Fermi_level_at_the_conduction_band_Å3": {"r²SCAN": 41.9, "HSE06": 44.9, "PBEsol": 40.0}}, "hop": {"largest_moves_between_its_ends": "S by (-2.9, 2.9, 0.0) Å and Zn by (-0.8, 0.8, 0.0) Å", "barrier_eV": {"r²SCAN": 1.77, "HSE06": 1.7, "PBEsol": 1.69}, "migration_dipole_eV": {"r²SCAN": [-2.0, 0.6, 5.9, -1.2, -0.6, 1.1], "HSE06": [-1.9, 1.0, 5.8, -1.2, -0.5, 1.0], "PBEsol": [-2.2, 0.4, 5.2, -1.0, -0.5, 0.9]}, "migration_volume_Å3": {"r²SCAN": 3.7, "HSE06": 4.1, "PBEsol": 2.7}, "slopes_of_the_barrier": {"meV_per_%_of_biaxial_strain": {"(0 0 1)": {"r²SCAN": 83, "HSE06": 76, "PBEsol": 80}, "(0 1 0)": {"r²SCAN": -31, "HSE06": -27, "PBEsol": -24}, "(1 0 0)": {"r²SCAN": -89, "HSE06": -90, "PBEsol": -83}}, "meV_per_%_of_strain_under_uniaxial_stress": {"[1 1 0]": {"r²SCAN": 31, "HSE06": 28, "PBEsol": 31}, "[1 -1 0]": {"r²SCAN": 53, "HSE06": 48, "PBEsol": 49}, "[1 0 -1]": {"r²SCAN": -22, "HSE06": -19, "PBEsol": -17}, "[0 1 1]": {"r²SCAN": -33, "HSE06": -33, "PBEsol": -31}, "[0 1 -1]": {"r²SCAN": -56, "HSE06": -57, "PBEsol": -52}, "[1 0 1]": {"r²SCAN": -9, "HSE06": -8, "PBEsol": -7}}}, "classical_rates_with_an_assumed_prefactor_of_1e13_per_s": {"at_400_°C": {"log10_of_hops_per_s": {"r²SCAN": -0.3, "HSE06": 0.3, "PBEsol": 0.4}, "factor_at_1_GPa_of_pressure": {"r²SCAN": 0.67, "HSE06": 0.64, "PBEsol": 0.74}, "range_of_the_methods_in_decades": 0.7}}}, "agreement_of_the_methods": "Each of the defect's volumes and slopes has 3 methods. Of the 14 that aren't close to zero, they agree on every sign, and their range is a median 9% of the largest size.", "series_in_r²SCAN": {"hydrostatic_pressure": {"volume_change_%": [-1.5, 0.0, 1.5], "pressure_GPa": [1.01, 0.0, -0.94], "lowest_form": {"mean_distance_from_S_to_its_4_nearest_Zn_Å": [2.345, 2.358, 2.371], "mean_distance_from_an_empty_site_of_Se_to_its_neighbours_Å": [3.049, 3.081, 3.113]}, "saddle": {"mean_distance_from_S_to_its_2_nearest_Zn_Å": [2.306, 2.302, 2.301], "mean_distance_from_an_empty_site_of_Se_to_its_neighbours_Å": [2.742, 2.769, 2.798]}, "barrier_eV": [1.794, 1.774, 1.748]}, "biaxial_strain_on_(0 0 1)_unless_another_is_named": {"strain_%": [-2.0, -1.0, 0.0, 1.0, 2.0], "stress_GPa": [-1.73, -0.84, 0.0, 0.78, 1.52], "volume_change_per_unit_strain": 0.83, "lowest_form": {"plane": ["(0 1 0)", "(0 1 0)", null, "(0 0 1)", "(0 0 1)"], "mean_distance_from_S_to_its_4_nearest_Zn_Å": [2.341, 2.349, 2.358, 2.363, 2.369], "mean_distance_from_an_empty_site_of_Se_to_its_neighbours_Å": [3.047, 3.064, 3.081, 3.099, 3.117]}, "saddle": {"plane": ["(0 0 1)", "(0 0 1)", null, "(1 0 0)", "(1 0 0)"], "mean_distance_from_S_to_its_2_nearest_Zn_Å": [2.326, 2.313, 2.302, 2.475, 2.55], "mean_distance_from_an_empty_site_of_Se_to_its_neighbours_Å": [2.728, 2.749, 2.769, 2.782, 2.803]}, "barrier_eV": [1.604, 1.692, 1.774, 1.747, 1.703]}, "uniaxial_stress_along_[1 1 0]_unless_another_is_named": {"strain_%": [-1.0, 0.0, 1.0], "stress_GPa": [-0.83, 0.0, 0.8], "volume_change_per_unit_strain": 0.42, "lowest_form": {"direction": ["[1 0 -1]", null, "[1 -1 0]"], "mean_distance_from_S_to_its_4_nearest_Zn_Å": [2.354, 2.358, 2.359], "mean_distance_from_an_empty_site_of_Se_to_its_neighbours_Å": [3.072, 3.081, 3.09]}, "saddle": {"direction": ["[1 -1 0]", null, "[0 1 -1]"], "mean_distance_from_S_to_its_2_nearest_Zn_Å": [2.304, 2.302, 2.308], "mean_distance_from_an_empty_site_of_Se_to_its_neighbours_Å": [2.759, 2.769, 2.784]}, "barrier_eV": [1.722, 1.774, 1.725]}}, "run_times": ["r²SCAN relaxation and search for lower states of the perfect supercell, in the DFT code (256 atoms): 343 s on 32 vCPUs (Intel Xeon).", "r²SCAN relaxation and search for lower states, in the DFT code (255 atoms): 576 s on 32 vCPUs (AMD EPYC 9755).", "r²SCAN relaxations and searches for lower states under strain of the perfect supercell, in the DFT code, 7 runs (256 atoms): 743 to 1,732 s each on 32 vCPUs (AMD EPYC 9755, Intel Xeon 6975P-C).", "r²SCAN relaxations and searches for lower states under strain, in the DFT code (255 atoms): 4,152 s on 32 vCPUs (AMD EPYC 9755).", "r²SCAN saddle search and search for lower states, in the DFT code (255 atoms): 3,001 s on 32 vCPUs (AMD EPYC 9755).", "r²SCAN saddle searches and searches for lower states under strain, in the DFT code (255 atoms): 9,709 s on 32 vCPUs (Intel Xeon 6975P-C).", "HSE06 relaxation and search for lower states of the perfect supercell, in the DFT code (256 atoms): 89 s on one H100.", "HSE06 relaxation and search for lower states, in the DFT code (255 atoms): 96 s on one H100.", "HSE06 saddle search and search for lower states, in the DFT code (255 atoms): 295 s on one H100.", "PBEsol relaxation and search for lower states of the perfect supercell, in the DFT code (256 atoms): 365 s on 32 vCPUs (AMD EPYC 9755).", "PBEsol relaxation and search for lower states, in the DFT code (255 atoms): 273 s on 32 vCPUs (Intel Xeon 6975P-C).", "PBEsol saddle search and search for lower states, in the DFT code (255 atoms): 305 s on 32 vCPUs (Intel Xeon 6975P-C)."]}